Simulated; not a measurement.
{"formula": "Cu2Fe3Sb(PO4)6", "space_group": "P1", "property": "band gap", "method": {"name": "HSE06, without phonons or spin–orbit coupling, but for the values that name the coupling", "program": "dft", "known_error": "In our tests on 44 magnetic insulators of 3d metals, HSE06 missed the measured gap, mostly an edge of absorption, by 0.7 eV on average, and was usually too wide."}, "notes": ["The least direct gap is taken within one spin.", "HSE06 can hold up moments and open a false gap in a compound that is really a metal, as many with one d electron or a mixed valence are.", "Excitations within a partly filled d shell can absorb light far below this gap.", "That is with the moments along c, and is only an estimate, since a magnet's band edges may be other states in the two methods.", "Coordinates of k are in the reciprocal axes of the conventional cell.", "The remaining notes are on the crystal's structure and ground state.", "r²SCAN binds monovalent Cu in oxides too weakly against divalent Cu and the metal, by about 0.1 eV for each Cu atom in our test against measurement. So it makes Cu₂O unstable against CuO and Cu, though the real one is stable.", "r²SCAN+U can choose the wrong magnetic order, or give one to a crystal that really has none."], "caution": "The crystal's structure or ground state is in some doubt; see the notes after the results.", "structure": {"cell": {"a": 8.321, "b": 8.374, "c": 8.571, "alpha": 92.46, "beta": 117.94, "gamma": 118.37}, "sites": [["Cu", "1a", 0, 0, 0], ["Cu", "1a", 0.0047, 0.4912, 0.5003], ["Fe", "1a", 0.2905, 0.8605, 0.1511], ["Fe", "1a", 0.2949, 0.3611, 0.6545], ["Fe", "1a", 0.7089, 0.141, 0.8483], ["Sb", "1a", 0.713, 0.6403, 0.3528], ["P", "1a", 0.2037, 0.9616, 0.7517], ["P", "1a", 0.2087, 0.4429, 0.968], ["P", "1a", 0.4749, 0.7485, 0.5356], ["P", "1a", 0.5223, 0.2523, 0.4693], ["P", "1a", 0.7893, 0.5584, 0.0297], ["P", "1a", 0.7929, 0.0475, 0.2457], ["O", "1a", 0.0206, 0.7578, 0.5825], ["O", "1a", 0.0323, 0.2429, 0.9484], ["O", "1a", 0.1653, 0.9436, 0.911], ["O", "1a", 0.172, 0.1128, 0.6818], ["O", "1a", 0.179, 0.4399, 0.7783], ["O", "1a", 0.204, 0.6072, 0.0385], ["O", "1a", 0.2975, 0.582, 0.5535], ["O", "1a", 0.3404, 0.1011, 0.275], ["O", "1a", 0.3608, 0.8156, 0.3888], ["O", "1a", 0.4188, 0.9917, 0.8048], ["O", "1a", 0.4281, 0.4669, 0.118], ["O", "1a", 0.4288, 0.3353, 0.5332], ["O", "1a", 0.5696, 0.0035, 0.1798], ["O", "1a", 0.574, 0.5312, 0.8926], ["O", "1a", 0.5836, 0.6703, 0.4776], ["O", "1a", 0.6554, 0.1955, 0.6152], ["O", "1a", 0.6633, 0.901, 0.7281], ["O", "1a", 0.7044, 0.4189, 0.442], ["O", "1a", 0.8038, 0.3931, 0.9798], ["O", "1a", 0.8172, 0.8855, 0.3135], ["O", "1a", 0.8314, 0.0523, 0.0867], ["O", "1a", 0.8319, 0.5707, 0.232], ["O", "1a", 0.9688, 0.2399, 0.4123], ["O", "1a", 0.9719, 0.7582, 0.0557]], "relaxed_in": "r²SCAN+U (U = 2.5 eV on Fe)", "starting_structure": "a calculated one from the Materials Project"}, "values": {"band_gap_eV": 2.87, "gap_type": "between opposite spins", "valence_top_at": "zone-boundary point k = (0, 0.5, −0.5)", "conduction_bottom_at": "zone-boundary point k = (0.5, 0, −0.5)", "least_direct_gap_eV": 2.99, "least_direct_gap_at": "Γ", "band_gap_with_spin_orbit_eV": 2.87, "sizes_of_the_largest_moments_within_atomic_spheres_μB": {"Fe": 4.06, "Cu": 0.81}}, "ground_state": {"method": "r²SCAN+U", "program": "dft", "energy_above_hull_meV_per_atom": 43, "band_gap_eV": 0.55, "band_gap_with_spin_orbit_eV": 0.54, "magnetic_order": "ferrimagnetic", "kind_of_order_is_decided_in_this_method": false}, "notes_on_the_results": {"notes": ["The valence top is in the majority spin, and the conduction bottom in the other.", "Spin–orbit coupling doesn't change the gap in r²SCAN+U on this structure, and so is taken not to change HSE06's.", "The remaining notes are on the crystal's structure and ground state.", "The crystal's relaxation began in space group R3 with 36 atoms in the primitive cell, and didn't keep that symmetry.", "The magnetic order is undecided, since the lowest states are too close to rank with confidence."]}, "run_times": {"this_property": ["HSE06 single point with band energies (36 atoms, 3×3×3 k-mesh, bands at 9 k-points, spin-polarised): 5.4 min on 32 vCPUs (Intel Xeon)."]}}